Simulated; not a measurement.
{"formula": "Hf2AgZn3", "space_group": "Fmmm", "property": "electric field gradients and quadrupole couplings", "method": {"name": "r²SCAN", "program": "dft", "known_error": "In our tests on 74 crystals, 83 quadrupole couplings of various elements lay typically 10% from the measured ones, and within 25% four times in five, though small ones can be far off."}, "notes": ["The gradients are for atoms at rest. Vzz is the tensor's principal value of largest size. A coupling is the size of eQVzz/h, for the isotope's tabulated quadrupole moment Q (Stone, IAEA, INDC(NDS)-0833, 2021). A site's number counts its element's sites in the structure's order.", "Spin–orbit coupling is left out, which can move the gradients at and beside Hf. In our tests it moved some heavy elements' by next to nothing, and Bi's in Bi₂Se₃ by over half."], "caution": "Some of these results are doubtful; see the notes after them.", "values": {"sites": {"Hf1": {"Vzz_1e21_V_per_m2": -22.0, "asymmetry": 0.15, "isotope": "177Hf", "quadrupole_coupling_size_MHz": 1793, "highest_NQR_line_MHz": 383}, "Hf2": {"Vzz_1e21_V_per_m2": -26.8, "asymmetry": 0.1, "isotope": "177Hf", "quadrupole_coupling_size_MHz": 2181, "highest_NQR_line_MHz": 467}, "Ag": {"Vzz_1e21_V_per_m2": 10.9, "asymmetry": 0.04}, "Zn1": {"Vzz_1e21_V_per_m2": 7.14, "asymmetry": 0.17, "Vzz_axis": "along a", "isotope": "67Zn", "quadrupole_coupling_size_MHz": 21.1, "highest_NQR_line_MHz": 6.28}, "Zn2": {"Vzz_1e21_V_per_m2": 5.67, "asymmetry": 0.23, "Vzz_axis": "along a", "isotope": "67Zn", "quadrupole_coupling_size_MHz": 16.7, "highest_NQR_line_MHz": 4.97}}}, "structure": {"cell": {"a": 6.09, "b": 8.811, "c": 15.271}, "sites": [["Hf", "8f", 0.25, 0.25, 0.25], ["Hf", "8g", 0.2499, 0, 0], ["Ag", "8i", 0, 0, 0.1667], ["Zn", "8i", 0, 0, 0.3364], ["Zn", "16m", 0, 0.246, 0.4182]], "relaxed_in": "r²SCAN", "starting_structure": "a calculated one from the Alexandria database"}, "ground_state": {"method": "r²SCAN", "program": "dft", "energy_above_hull_meV_per_atom": 72, "magnetic_order": "none"}, "notes_on_the_results": {"notes": ["At Hf1, Hf2 and Ag, a coarser mesh of k-points may change the gradient by up to a quarter, or by 0.04 × 10²¹ V/m² where it is small."]}, "run_times": {"this_property": ["r²SCAN single point with electric field gradients, 2 runs (12 atoms): 11 s (504 k-points) and 23 s (1,008 k-points) on 16 vCPUs (AMD EPYC)."]}}